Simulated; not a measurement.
{"series": "A molecule breaks one of a surface atom's bonds (the proton's relay: none; the surface: α-cristobalite SiO₂(101) with 4.9 Si–CH₃ per nm²; the site: 1; the bond: to CH₃; the atom's end groups: (CH₃); the atom's bonds to the solid: 3)", "what_changes": "the etchant", "about": "These values are gathered from the members' own records, and the series may have further members that aren't given here. A pair of members is compared in the methods that have both. The methods disagree on it if two put it in opposite orders, each by more than any stated margin, and it's otherwise too close to tell if one is within that margin. Signs are counted likewise. A percentage is null where the mean size is within the margin. Agreement between methods doesn't show that they're right.", "quantities": [{"quantity": "the barrier from the lowest earlier minimum on the surface to the saddle, in eV", "methods_and_checks": ["Plane-wave PAW DFT on slabs in VASP 6.6.1, with no zero-point terms. A learned potential proposed the structures, r²SCAN+rVV10 converged them, and any other method is a single point on those. Where 17 saddles from the same search were set against experiments, mostly for small molecules on silicon and metals, r²SCAN+rVV10's energy from the gas was off by 0.38 eV on average (70% of their mean size), and too low in 16. Against seven measured activation energies of eliminations from silanes, halodisilanes and germanes in the gas, r²SCAN+rVV10 with zero-point terms was off by 0.18 eV on average (8%), and missed our mark on the changes between like reactions (0.28 eV off, or about 100% of their mean size). On those molecules ωB97M-V (7%) and CCSD(T) (5%) met our marks. The highest step of one atom's removal didn't predict the measured activation energies of eight whole etches of Si and SiO₂, and missed our mark. Three of those, all by halogens or their atoms, had a stage for which no path to a stable product was found, and the other five were off by 0.8 eV on average (about 80%). These checks, and any counts of repeated searches, are from calculations in our DFT code, another code. The quickest 26 of 28 steps that were searched afresh in both codes had the same sort of outcome, though in one a search found only a part of the path. Their r²SCAN+rVV10 barriers and other energies differed by a mean 0.018 eV (under 2%), and by at most 0.05 eV but for two reaction energies (0.13 and 0.28 eV), whose searches probably found different products. The other 2 weren't compared. RPBE has no dispersion term, so can put a state that dispersion binds, as it does a large adsorbed molecule, far too high. The methods' agreement is therefore also counted without it. A value “on a cluster” is a hybrid's on the slab, corrected to the named method on a cluster that is cut from it, and so isn't independent of that hybrid's."], "members": [{"member": "HCl", "r²SCAN+rVV10": 1.94, "CCSD(T) on a cluster": 2.22, "HSE06-D3(BJ)": 2.03, "rev-vdW-DF2": 1.93, "RPBE": 2.13, "ωB97M-V on a cluster": 2.11}, {"member": "H₂O", "r²SCAN+rVV10": 2.3, "CCSD(T) on a cluster": 2.54, "HSE06-D3(BJ)": 2.37, "rev-vdW-DF2": 2.23, "RPBE": 2.31, "ωB97M-V on a cluster": 2.45}], "agreement": {"margin": 0.03, "all methods but CCSD(T) on a cluster and RPBE and ωB97M-V on a cluster": {"on_each_member's_sign": {"agree": 2, "disagree": 0}, "on_each_pair's_order": {"agree": 1, "disagree": 0}}, "all methods": {"on_each_member's_sign": {"agree": 2, "disagree": 0}, "on_each_pair's_order": {"agree": 1, "disagree": 0}}, "HSE06-D3(BJ) against r²SCAN+rVV10": {"on_each_member's_sign": {"agree": 2, "disagree": 0}, "on_each_pair's_order": {"agree": 1, "disagree": 0}, "mean_difference": 0.08, "mean_absolute_difference_as_percent_of_the_mean_size": 3.8, "mean_absolute_difference_in_changes_between_members_as_percent_of_their_mean_size": 5.6}, "rev-vdW-DF2 against r²SCAN+rVV10": {"on_each_member's_sign": {"agree": 2, "disagree": 0}, "on_each_pair's_order": {"agree": 1, "disagree": 0}, "mean_difference": -0.04, "mean_absolute_difference_as_percent_of_the_mean_size": 1.9, "mean_absolute_difference_in_changes_between_members_as_percent_of_their_mean_size": 16.7}, "CCSD(T) on a cluster against r²SCAN+rVV10": {"on_each_member's_sign": {"agree": 2, "disagree": 0}, "on_each_pair's_order": {"agree": 1, "disagree": 0}, "mean_difference": 0.26, "mean_absolute_difference_as_percent_of_the_mean_size": 12.3, "mean_absolute_difference_in_changes_between_members_as_percent_of_their_mean_size": 11.1}, "RPBE against r²SCAN+rVV10": {"on_each_member's_sign": {"agree": 2, "disagree": 0}, "on_each_pair's_order": {"agree": 1, "disagree": 0}, "mean_difference": 0.1, "mean_absolute_difference_as_percent_of_the_mean_size": 4.7, "mean_absolute_difference_in_changes_between_members_as_percent_of_their_mean_size": 50.0}, "ωB97M-V on a cluster against r²SCAN+rVV10": {"on_each_member's_sign": {"agree": 2, "disagree": 0}, "on_each_pair's_order": {"agree": 1, "disagree": 0}, "mean_difference": 0.16, "mean_absolute_difference_as_percent_of_the_mean_size": 7.5, "mean_absolute_difference_in_changes_between_members_as_percent_of_their_mean_size": 5.6}}}, {"quantity": "the largest rise on the whole way from the reactants to the products, any desorption included, in eV", "methods_and_checks": ["Plane-wave PAW DFT on slabs in VASP 6.6.1, with no zero-point terms. A learned potential proposed the structures, r²SCAN+rVV10 converged them, and any other method is a single point on those. Where 17 saddles from the same search were set against experiments, mostly for small molecules on silicon and metals, r²SCAN+rVV10's energy from the gas was off by 0.38 eV on average (70% of their mean size), and too low in 16. Against seven measured activation energies of eliminations from silanes, halodisilanes and germanes in the gas, r²SCAN+rVV10 with zero-point terms was off by 0.18 eV on average (8%), and missed our mark on the changes between like reactions (0.28 eV off, or about 100% of their mean size). On those molecules ωB97M-V (7%) and CCSD(T) (5%) met our marks. The highest step of one atom's removal didn't predict the measured activation energies of eight whole etches of Si and SiO₂, and missed our mark. Three of those, all by halogens or their atoms, had a stage for which no path to a stable product was found, and the other five were off by 0.8 eV on average (about 80%). These checks, and any counts of repeated searches, are from calculations in our DFT code, another code. The quickest 26 of 28 steps that were searched afresh in both codes had the same sort of outcome, though in one a search found only a part of the path. Their r²SCAN+rVV10 barriers and other energies differed by a mean 0.018 eV (under 2%), and by at most 0.05 eV but for two reaction energies (0.13 and 0.28 eV), whose searches probably found different products. The other 2 weren't compared. RPBE has no dispersion term, so can put a state that dispersion binds, as it does a large adsorbed molecule, far too high. The methods' agreement is therefore also counted without it. A value “on a cluster” is a hybrid's on the slab, corrected to the named method on a cluster that is cut from it, and so isn't independent of that hybrid's."], "members": [{"member": "HCl", "r²SCAN+rVV10": 1.94, "CCSD(T) on a cluster": 2.22, "HSE06-D3(BJ)": 2.03, "rev-vdW-DF2": 1.93, "RPBE": 2.16, "ωB97M-V on a cluster": 2.11}, {"member": "H₂O", "r²SCAN+rVV10": 2.3, "CCSD(T) on a cluster": 2.54, "HSE06-D3(BJ)": 2.37, "rev-vdW-DF2": 2.23, "RPBE": 2.42, "ωB97M-V on a cluster": 2.45}], "agreement": {"margin": 0.03, "all methods but CCSD(T) on a cluster and RPBE and ωB97M-V on a cluster": {"on_each_member's_sign": {"agree": 2, "disagree": 0}, "on_each_pair's_order": {"agree": 1, "disagree": 0}}, "all methods": {"on_each_member's_sign": {"agree": 2, "disagree": 0}, "on_each_pair's_order": {"agree": 1, "disagree": 0}}, "HSE06-D3(BJ) against r²SCAN+rVV10": {"on_each_member's_sign": {"agree": 2, "disagree": 0}, "on_each_pair's_order": {"agree": 1, "disagree": 0}, "mean_difference": 0.08, "mean_absolute_difference_as_percent_of_the_mean_size": 3.8, "mean_absolute_difference_in_changes_between_members_as_percent_of_their_mean_size": 5.6}, "rev-vdW-DF2 against r²SCAN+rVV10": {"on_each_member's_sign": {"agree": 2, "disagree": 0}, "on_each_pair's_order": {"agree": 1, "disagree": 0}, "mean_difference": -0.04, "mean_absolute_difference_as_percent_of_the_mean_size": 1.9, "mean_absolute_difference_in_changes_between_members_as_percent_of_their_mean_size": 16.7}, "CCSD(T) on a cluster against r²SCAN+rVV10": {"on_each_member's_sign": {"agree": 2, "disagree": 0}, "on_each_pair's_order": {"agree": 1, "disagree": 0}, "mean_difference": 0.26, "mean_absolute_difference_as_percent_of_the_mean_size": 12.3, "mean_absolute_difference_in_changes_between_members_as_percent_of_their_mean_size": 11.1}, "RPBE against r²SCAN+rVV10": {"on_each_member's_sign": {"agree": 2, "disagree": 0}, "on_each_pair's_order": {"agree": 1, "disagree": 0}, "mean_difference": 0.17, "mean_absolute_difference_as_percent_of_the_mean_size": 8.0, "mean_absolute_difference_in_changes_between_members_as_percent_of_their_mean_size": 27.8}, "ωB97M-V on a cluster against r²SCAN+rVV10": {"on_each_member's_sign": {"agree": 2, "disagree": 0}, "on_each_pair's_order": {"agree": 1, "disagree": 0}, "mean_difference": 0.16, "mean_absolute_difference_as_percent_of_the_mean_size": 7.5, "mean_absolute_difference_in_changes_between_members_as_percent_of_their_mean_size": 5.6}}}, {"quantity": "the saddle's energy from the gas, in eV", "methods_and_checks": ["Plane-wave PAW DFT on slabs in VASP 6.6.1, with no zero-point terms. A learned potential proposed the structures, r²SCAN+rVV10 converged them, and any other method is a single point on those. Where 17 saddles from the same search were set against experiments, mostly for small molecules on silicon and metals, r²SCAN+rVV10's energy from the gas was off by 0.38 eV on average (70% of their mean size), and too low in 16. Against seven measured activation energies of eliminations from silanes, halodisilanes and germanes in the gas, r²SCAN+rVV10 with zero-point terms was off by 0.18 eV on average (8%), and missed our mark on the changes between like reactions (0.28 eV off, or about 100% of their mean size). On those molecules ωB97M-V (7%) and CCSD(T) (5%) met our marks. The highest step of one atom's removal didn't predict the measured activation energies of eight whole etches of Si and SiO₂, and missed our mark. Three of those, all by halogens or their atoms, had a stage for which no path to a stable product was found, and the other five were off by 0.8 eV on average (about 80%). These checks, and any counts of repeated searches, are from calculations in our DFT code, another code. The quickest 26 of 28 steps that were searched afresh in both codes had the same sort of outcome, though in one a search found only a part of the path. Their r²SCAN+rVV10 barriers and other energies differed by a mean 0.018 eV (under 2%), and by at most 0.05 eV but for two reaction energies (0.13 and 0.28 eV), whose searches probably found different products. The other 2 weren't compared. RPBE has no dispersion term, so can put a state that dispersion binds, as it does a large adsorbed molecule, far too high. The methods' agreement is therefore also counted without it. A value “on a cluster” is a hybrid's on the slab, corrected to the named method on a cluster that is cut from it, and so isn't independent of that hybrid's."], "members": [{"member": "HCl", "r²SCAN+rVV10": 1.61, "CCSD(T) on a cluster": 1.93, "HSE06-D3(BJ)": 1.69, "rev-vdW-DF2": 1.61, "RPBE": 2.16, "ωB97M-V on a cluster": 1.81}, {"member": "H₂O", "r²SCAN+rVV10": 1.9, "CCSD(T) on a cluster": 2.24, "HSE06-D3(BJ)": 2.05, "rev-vdW-DF2": 1.9, "RPBE": 2.42, "ωB97M-V on a cluster": 2.13}], "agreement": {"margin": 0.03, "all methods but CCSD(T) on a cluster and RPBE and ωB97M-V on a cluster": {"on_each_member's_sign": {"agree": 2, "disagree": 0}, "on_each_pair's_order": {"agree": 1, "disagree": 0}}, "all methods": {"on_each_member's_sign": {"agree": 2, "disagree": 0}, "on_each_pair's_order": {"agree": 1, "disagree": 0}}, "HSE06-D3(BJ) against r²SCAN+rVV10": {"on_each_member's_sign": {"agree": 2, "disagree": 0}, "on_each_pair's_order": {"agree": 1, "disagree": 0}, "mean_difference": 0.115, "mean_absolute_difference_as_percent_of_the_mean_size": 6.6, "mean_absolute_difference_in_changes_between_members_as_percent_of_their_mean_size": 24.1}, "rev-vdW-DF2 against r²SCAN+rVV10": {"on_each_member's_sign": {"agree": 2, "disagree": 0}, "on_each_pair's_order": {"agree": 1, "disagree": 0}, "mean_difference": 0.0, "mean_absolute_difference_as_percent_of_the_mean_size": 0.0, "mean_absolute_difference_in_changes_between_members_as_percent_of_their_mean_size": 0.0}, "CCSD(T) on a cluster against r²SCAN+rVV10": {"on_each_member's_sign": {"agree": 2, "disagree": 0}, "on_each_pair's_order": {"agree": 1, "disagree": 0}, "mean_difference": 0.33, "mean_absolute_difference_as_percent_of_the_mean_size": 18.8, "mean_absolute_difference_in_changes_between_members_as_percent_of_their_mean_size": 6.9}, "RPBE against r²SCAN+rVV10": {"on_each_member's_sign": {"agree": 2, "disagree": 0}, "on_each_pair's_order": {"agree": 1, "disagree": 0}, "mean_difference": 0.535, "mean_absolute_difference_as_percent_of_the_mean_size": 30.5, "mean_absolute_difference_in_changes_between_members_as_percent_of_their_mean_size": 10.3}, "ωB97M-V on a cluster against r²SCAN+rVV10": {"on_each_member's_sign": {"agree": 2, "disagree": 0}, "on_each_pair's_order": {"agree": 1, "disagree": 0}, "mean_difference": 0.215, "mean_absolute_difference_as_percent_of_the_mean_size": 12.3, "mean_absolute_difference_in_changes_between_members_as_percent_of_their_mean_size": 10.3}}}, {"quantity": "the adsorption energy, in eV", "methods_and_checks": ["Plane-wave PAW DFT on slabs in VASP 6.6.1, with no zero-point terms. A learned potential proposed the structures, r²SCAN+rVV10 converged them, and any other method is a single point on those. Where 17 saddles from the same search were set against experiments, mostly for small molecules on silicon and metals, r²SCAN+rVV10's energy from the gas was off by 0.38 eV on average (70% of their mean size), and too low in 16. Against seven measured activation energies of eliminations from silanes, halodisilanes and germanes in the gas, r²SCAN+rVV10 with zero-point terms was off by 0.18 eV on average (8%), and missed our mark on the changes between like reactions (0.28 eV off, or about 100% of their mean size). On those molecules ωB97M-V (7%) and CCSD(T) (5%) met our marks. The highest step of one atom's removal didn't predict the measured activation energies of eight whole etches of Si and SiO₂, and missed our mark. Three of those, all by halogens or their atoms, had a stage for which no path to a stable product was found, and the other five were off by 0.8 eV on average (about 80%). These checks, and any counts of repeated searches, are from calculations in our DFT code, another code. The quickest 26 of 28 steps that were searched afresh in both codes had the same sort of outcome, though in one a search found only a part of the path. Their r²SCAN+rVV10 barriers and other energies differed by a mean 0.018 eV (under 2%), and by at most 0.05 eV but for two reaction energies (0.13 and 0.28 eV), whose searches probably found different products. The other 2 weren't compared. RPBE has no dispersion term, so can put a state that dispersion binds, as it does a large adsorbed molecule, far too high. The methods' agreement is therefore also counted without it. A value “on a cluster” is a hybrid's on the slab, corrected to the named method on a cluster that is cut from it, and so isn't independent of that hybrid's."], "members": [{"member": "HCl", "r²SCAN+rVV10": -0.33, "CCSD(T) on a cluster": -0.29, "HSE06-D3(BJ)": -0.34, "rev-vdW-DF2": -0.32, "RPBE": 0.03, "ωB97M-V on a cluster": -0.3}, {"member": "H₂O", "r²SCAN+rVV10": -0.41, "CCSD(T) on a cluster": -0.3, "HSE06-D3(BJ)": -0.32, "rev-vdW-DF2": -0.33, "RPBE": 0.11, "ωB97M-V on a cluster": -0.33}], "agreement": {"margin": 0.03, "all methods but CCSD(T) on a cluster and RPBE and ωB97M-V on a cluster": {"on_each_member's_sign": {"agree": 2, "disagree": 0}, "on_each_pair's_order": {"agree": 0, "disagree": 0, "too_close_to_tell": 1}}, "all methods": {"on_each_member's_sign": {"agree": 0, "disagree": 1, "too_close_to_tell": 1}, "on_each_pair's_order": {"agree": 0, "disagree": 1}}, "HSE06-D3(BJ) against r²SCAN+rVV10": {"on_each_member's_sign": {"agree": 2, "disagree": 0}, "on_each_pair's_order": {"agree": 0, "disagree": 0, "too_close_to_tell": 1}, "mean_difference": 0.04, "mean_absolute_difference_as_percent_of_the_mean_size": 13.5, "mean_absolute_difference_in_changes_between_members_as_percent_of_their_mean_size": 125.0}, "rev-vdW-DF2 against r²SCAN+rVV10": {"on_each_member's_sign": {"agree": 2, "disagree": 0}, "on_each_pair's_order": {"agree": 0, "disagree": 0, "too_close_to_tell": 1}, "mean_difference": 0.045, "mean_absolute_difference_as_percent_of_the_mean_size": 12.2, "mean_absolute_difference_in_changes_between_members_as_percent_of_their_mean_size": 87.5}, "CCSD(T) on a cluster against r²SCAN+rVV10": {"on_each_member's_sign": {"agree": 2, "disagree": 0}, "on_each_pair's_order": {"agree": 0, "disagree": 0, "too_close_to_tell": 1}, "mean_difference": 0.075, "mean_absolute_difference_as_percent_of_the_mean_size": 20.3, "mean_absolute_difference_in_changes_between_members_as_percent_of_their_mean_size": 87.5}, "RPBE against r²SCAN+rVV10": {"on_each_member's_sign": {"agree": 0, "disagree": 1, "too_close_to_tell": 1}, "on_each_pair's_order": {"agree": 0, "disagree": 1}, "mean_difference": 0.44, "mean_absolute_difference_as_percent_of_the_mean_size": 118.9, "mean_absolute_difference_in_changes_between_members_as_percent_of_their_mean_size": 200.0}, "ωB97M-V on a cluster against r²SCAN+rVV10": {"on_each_member's_sign": {"agree": 2, "disagree": 0}, "on_each_pair's_order": {"agree": 0, "disagree": 0, "too_close_to_tell": 1}, "mean_difference": 0.055, "mean_absolute_difference_as_percent_of_the_mean_size": 14.9, "mean_absolute_difference_in_changes_between_members_as_percent_of_their_mean_size": 62.5}}}, {"quantity": "the reaction energy, in eV", "methods_and_checks": ["Plane-wave PAW DFT on slabs in VASP 6.6.1, with no zero-point terms. A learned potential proposed the structures, r²SCAN+rVV10 converged them, and any other method is a single point on those. Where 17 saddles from the same search were set against experiments, mostly for small molecules on silicon and metals, r²SCAN+rVV10's energy from the gas was off by 0.38 eV on average (70% of their mean size), and too low in 16. Against seven measured activation energies of eliminations from silanes, halodisilanes and germanes in the gas, r²SCAN+rVV10 with zero-point terms was off by 0.18 eV on average (8%), and missed our mark on the changes between like reactions (0.28 eV off, or about 100% of their mean size). On those molecules ωB97M-V (7%) and CCSD(T) (5%) met our marks. The highest step of one atom's removal didn't predict the measured activation energies of eight whole etches of Si and SiO₂, and missed our mark. Three of those, all by halogens or their atoms, had a stage for which no path to a stable product was found, and the other five were off by 0.8 eV on average (about 80%). These checks, and any counts of repeated searches, are from calculations in our DFT code, another code. The quickest 26 of 28 steps that were searched afresh in both codes had the same sort of outcome, though in one a search found only a part of the path. Their r²SCAN+rVV10 barriers and other energies differed by a mean 0.018 eV (under 2%), and by at most 0.05 eV but for two reaction energies (0.13 and 0.28 eV), whose searches probably found different products. The other 2 weren't compared. RPBE has no dispersion term, so can put a state that dispersion binds, as it does a large adsorbed molecule, far too high. The methods' agreement is therefore also counted without it. A value “on a cluster” is a hybrid's on the slab, corrected to the named method on a cluster that is cut from it, and so isn't independent of that hybrid's."], "members": [{"member": "HCl", "r²SCAN+rVV10": -1.1, "CCSD(T) on a cluster": -1.08, "HSE06-D3(BJ)": -1.07, "rev-vdW-DF2": -1.03, "RPBE": -1.06, "ωB97M-V on a cluster": -1.07}, {"member": "H₂O", "r²SCAN+rVV10": -1.21, "CCSD(T) on a cluster": -1.18, "HSE06-D3(BJ)": -1.09, "rev-vdW-DF2": -1.1, "RPBE": -1.14, "ωB97M-V on a cluster": -1.14}], "agreement": {"margin": 0.03, "all methods but CCSD(T) on a cluster and RPBE and ωB97M-V on a cluster": {"on_each_member's_sign": {"agree": 2, "disagree": 0}, "on_each_pair's_order": {"agree": 0, "disagree": 0, "too_close_to_tell": 1}}, "all methods": {"on_each_member's_sign": {"agree": 2, "disagree": 0}, "on_each_pair's_order": {"agree": 0, "disagree": 0, "too_close_to_tell": 1}}, "HSE06-D3(BJ) against r²SCAN+rVV10": {"on_each_member's_sign": {"agree": 2, "disagree": 0}, "on_each_pair's_order": {"agree": 0, "disagree": 0, "too_close_to_tell": 1}, "mean_difference": 0.075, "mean_absolute_difference_as_percent_of_the_mean_size": 6.5, "mean_absolute_difference_in_changes_between_members_as_percent_of_their_mean_size": 81.8}, "rev-vdW-DF2 against r²SCAN+rVV10": {"on_each_member's_sign": {"agree": 2, "disagree": 0}, "on_each_pair's_order": {"agree": 1, "disagree": 0}, "mean_difference": 0.09, "mean_absolute_difference_as_percent_of_the_mean_size": 7.8, "mean_absolute_difference_in_changes_between_members_as_percent_of_their_mean_size": 36.4}, "CCSD(T) on a cluster against r²SCAN+rVV10": {"on_each_member's_sign": {"agree": 2, "disagree": 0}, "on_each_pair's_order": {"agree": 1, "disagree": 0}, "mean_difference": 0.025, "mean_absolute_difference_as_percent_of_the_mean_size": 2.2, "mean_absolute_difference_in_changes_between_members_as_percent_of_their_mean_size": 9.1}, "RPBE against r²SCAN+rVV10": {"on_each_member's_sign": {"agree": 2, "disagree": 0}, "on_each_pair's_order": {"agree": 1, "disagree": 0}, "mean_difference": 0.055, "mean_absolute_difference_as_percent_of_the_mean_size": 4.8, "mean_absolute_difference_in_changes_between_members_as_percent_of_their_mean_size": 27.3}, "ωB97M-V on a cluster against r²SCAN+rVV10": {"on_each_member's_sign": {"agree": 2, "disagree": 0}, "on_each_pair's_order": {"agree": 1, "disagree": 0}, "mean_difference": 0.05, "mean_absolute_difference_as_percent_of_the_mean_size": 4.3, "mean_absolute_difference_in_changes_between_members_as_percent_of_their_mean_size": 36.4}}}]}